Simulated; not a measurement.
{"formula": "MgTi2Pt2CuZn2", "space_group": "P-4m2", "property": "Bader charges", "method": {"name": "r²SCAN, with Bader's analysis of the density", "program": "our DFT code", "known_error": "In our tests on over 100 crystals, our DFT code's and VASP's mean charges of an element differed by 0.01 e in the median, and by about 0.3 e at most, in perchlorates, where our DFT code's match a calculation with all the electrons."}, "notes": ["Sites are numbered by element in the order of the structure's list, and are given only where an element's atoms differ by 0.05 e or more.", "A Bader charge is not an oxidation state: in a salt it's usually smaller, and in an alloy it also counts how the atoms share the space.", "Our own script averages the atoms' charges, and gives any maximum of the density on a bond between two like atoms of a non-metal or metalloid to those atoms.", "Electrons between the atoms, as in an electride, count as an atom's unless the density has a maximum there.", "The values leave out spin–orbit coupling."], "structure": {"cell": {"a": 4.353, "c": 6.201}, "sites": [["Mg", "1a", 0, 0, 0], ["Ti", "2g", 0, 0.5, 0.2651], ["Pt", "1b", 0.5, 0.5, 0], ["Pt", "1d", 0, 0, 0.5], ["Cu", "1c", 0.5, 0.5, 0.5], ["Zn", "2g", 0, 0.5, 0.7426]], "relaxed_in": "r²SCAN", "starting_structure": "a calculated one from the Open Quantum Materials Database"}, "values": {"mean_charges_e": {"Mg": 1.55, "Ti": 1.4, "Pt": -2.07, "Cu": -0.26, "Zn": 0.02}, "charges_of_unlike_sites_e": {"Pt1": -2.22, "Pt2": -1.92}, "mean_basin_volumes_Å3": {"Mg": 5.5, "Ti": 10.4, "Pt": 25.3, "Cu": 13.5, "Zn": 13.6}}, "ground_state": {"method": "r²SCAN", "program": "our DFT code", "energy_above_hull_meV_per_atom": 71, "magnetic_order": "none"}, "run_times": {"this_property": ["Our DFT code, r²SCAN single point with Bader charges (8 atoms, 720 k-points): 32 s on 4 vCPUs (AMD EPYC)."]}}